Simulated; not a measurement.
{"series": "Responses to fields and strains: ZrO2 with 4 X on cation sites and 2 anion vacancies, in a cell of 32 formula units, stress-free", "what_changes": "the element X", "about": "These values are gathered from the members' own records, and the series may have further members that aren't given here. A pair of members is compared in the methods that have both. The methods disagree on it if two put it in opposite orders, each by more than any stated margin, and it's otherwise too close to tell if one is within that margin. Signs are counted likewise. A percentage is null where the mean size is within the margin. Agreement between methods doesn't show that they're right.", "quantities": [{"quantity": "the polar phase's mean static permittivity", "methods_and_checks": ["DFT, for one domain at 0 K, from structures that the learned potential PET-MAD proposed. Each functional has its own relaxations. Against measurements, the static permittivity of stress-free cells in r²SCAN+rVV10 had errors of −31 to +145% (8 values) in HfO2 and its alloys and −11 to +27% (6 values) in ZrO2 and its alloys."], "members": [{"member": "Al", "note": "No value in r²SCAN+rVV10. It relaxed to a structure nearer to the tetragonal phase."}, {"member": "Y", "note": "Its own record lists a doubt. Of two searches for the stress-free polar phase, before any neutral vacancy was added, the less distorted cell was kept, which lay 15% of the way to another phase or variant. The other, at 28%, was 20 meV per formula unit lower in r²SCAN+rVV10.", "r²SCAN+rVV10": 25.8, "r²SCAN": 26.1, "PBEsol": 26.8, "LDA": 28.2, "HSE06": 25.0}, {"member": "La", "note": "In every method the polar cell lies 39 to 44% of the way from the pure phase to the tetragonal phase, so its piezoelectric constants can be far from an undistorted one's.", "r²SCAN+rVV10": 29.6, "r²SCAN": 30.6, "PBEsol": 31.5, "LDA": 35.7, "HSE06": 29.7}, {"member": "Gd", "note": "Its own record lists a doubt. Of two searches for the stress-free polar phase, before any neutral vacancy was added, the less distorted cell was kept, which lay 16% of the way to another phase or variant. The other, at 45%, was 22 meV per formula unit lower in r²SCAN+rVV10.", "r²SCAN+rVV10": 26.7, "r²SCAN": 26.9, "PBEsol": 27.7, "LDA": 31.2, "HSE06": 25.8}, {"member": "Ga", "note": "In every method the polar cell lies 30 to 33% of the way from the pure phase to the tetragonal phase, so its piezoelectric constants can be far from an undistorted one's.", "r²SCAN+rVV10": 32.2, "r²SCAN": 32.0, "PBEsol": 36.2, "HSE06": 30.3}, {"member": "Sc", "note": "In r²SCAN+rVV10, r²SCAN, LDA and HSE06 the polar cell lies 25 to 38% of the way from the pure phase to the tetragonal phase, so its piezoelectric constants can be far from an undistorted one's.", "r²SCAN+rVV10": 32.4, "r²SCAN": 30.2, "PBEsol": 33.2, "LDA": 38.8, "HSE06": 28.6}, {"member": "B", "note": "In every method the polar cell lies 26% of the way from the pure phase to the tetragonal phase, so its piezoelectric constants can be far from an undistorted one's.", "r²SCAN+rVV10": 23.6, "PBEsol": 24.6, "LDA": 23.9}, {"member": "In", "r²SCAN+rVV10": 25.5, "r²SCAN": 26.9, "PBEsol": 26.5, "LDA": 25.0, "HSE06": 26.2}, {"member": "Nd", "note": "In every method the polar cell lies 42% of the way from the pure phase to the tetragonal phase, so its piezoelectric constants can be far from an undistorted one's.", "r²SCAN+rVV10": 30.4, "r²SCAN": 31.0, "PBEsol": 32.6, "HSE06": 29.6}, {"member": "Sm", "note": "Its own record lists a doubt. Of two searches for the stress-free polar phase, before any neutral vacancy was added, the less distorted cell was kept, which lay 19% of the way to another phase or variant. The other, at 44%, was 23 meV per formula unit lower in r²SCAN+rVV10.", "r²SCAN+rVV10": 27.7, "r²SCAN": 27.7, "PBEsol": 28.7, "HSE06": 26.4}, {"member": "Dy", "note": "Its own record lists a doubt. Of two searches for the stress-free polar phase, before any neutral vacancy was added, the less distorted cell was kept, which lay 15% of the way to another phase or variant. The other, at 28%, was 19 meV per formula unit lower in r²SCAN+rVV10.", "r²SCAN+rVV10": 25.9, "r²SCAN": 26.2, "PBEsol": 26.9, "LDA": 28.0, "HSE06": 25.2}, {"member": "Er", "note": "Its own record lists a doubt. Of two searches for the stress-free polar phase, before any neutral vacancy was added, the less distorted cell was kept, which lay 14% of the way to another phase or variant. The other, at 28%, was 19 meV per formula unit lower in r²SCAN+rVV10.", "r²SCAN+rVV10": 25.2, "r²SCAN": 25.7, "PBEsol": 26.3, "LDA": 26.3, "HSE06": 24.7}, {"member": "Yb", "note": "In LDA and HSE06 the polar cell lies 26 to 29% of the way from the pure phase to the tetragonal phase, so its piezoelectric constants can be far from an undistorted one's. The polar phase's ions don't respond linearly to fields of ±1 MV/cm in r²SCAN+rVV10, so its linear values may hold only for much smaller ones. The polar phase's atoms moved further after its cell was relaxed, which leaves a stress of 0.3 GPa in LDA.", "r²SCAN+rVV10": 30.7, "r²SCAN": 30.1, "PBEsol": 30.8, "LDA": 34.2, "HSE06": 28.6}, {"member": "Lu", "note": "In LDA and HSE06 the polar cell lies 25 to 26% of the way from the pure phase to the tetragonal phase, so its piezoelectric constants can be far from an undistorted one's. The polar phase's atoms moved further after its cell was relaxed, which leaves a stress of 0.3 GPa in LDA.", "r²SCAN+rVV10": 29.7, "r²SCAN": 29.0, "PBEsol": 29.8, "LDA": 36.0, "HSE06": 28.1}, {"member": "Sb", "r²SCAN+rVV10": 31.3, "r²SCAN": 42.4, "PBEsol": 30.9, "LDA": 27.9, "HSE06": 35.9}, {"member": "Bi", "r²SCAN+rVV10": 28.3, "r²SCAN": 29.3, "PBEsol": 29.8, "LDA": 27.6, "HSE06": 28.4}, {"member": "Cr", "r²SCAN+rVV10": 24.6, "r²SCAN": 25.3, "PBEsol": 26.0, "LDA": 24.8, "HSE06": 24.4}, {"member": "Fe", "note": "In r²SCAN and HSE06 the polar cell lies 25 to 26% of the way from the pure phase to the tetragonal phase, so its piezoelectric constants can be far from an undistorted one's. In LDA the polar phase's gap is under 0.6 eV, where a functional's error in the gap can weigh heavily on the responses.", "r²SCAN+rVV10": 27.9, "r²SCAN": 28.2, "PBEsol": 30.1, "LDA": 30.2, "HSE06": 26.7}, {"member": "Pr", "note": "In every method the polar cell lies 41 to 42% of the way from the pure phase to the tetragonal phase, so its piezoelectric constants can be far from an undistorted one's.", "r²SCAN+rVV10": 29.9, "r²SCAN": 30.7, "PBEsol": 31.9, "HSE06": 29.5}, {"member": "Eu", "note": "Its own record lists a doubt. Of two searches for the stress-free polar phase, before any neutral vacancy was added, the less distorted cell was kept, which lay 17% of the way to another phase or variant. The other, at 44%, was 22 meV per formula unit lower in r²SCAN+rVV10.", "r²SCAN+rVV10": 27.2, "r²SCAN": 27.3, "PBEsol": 28.2, "LDA": 35.1, "HSE06": 26.1}, {"member": "Tb", "note": "Its own record lists a doubt. Of two searches for the stress-free polar phase, before any neutral vacancy was added, the less distorted cell was kept, which lay 16% of the way to another phase or variant. The other, at 28%, was 18 meV per formula unit lower in r²SCAN+rVV10.", "r²SCAN+rVV10": 26.4, "r²SCAN": 26.7, "PBEsol": 27.3, "LDA": 29.4, "HSE06": 25.5}, {"member": "Ho", "note": "Its own record lists a doubt. Of two searches for the stress-free polar phase, before any neutral vacancy was added, the less distorted cell was kept, which lay 14% of the way to another phase or variant. The other, at 28%, was 19 meV per formula unit lower in r²SCAN+rVV10.", "r²SCAN+rVV10": 25.5, "r²SCAN": 25.9, "PBEsol": 26.5, "LDA": 27.0, "HSE06": 25.0}, {"member": "Tm", "note": "In r²SCAN, LDA and HSE06 the polar cell lies 25 to 27% of the way from the pure phase to the tetragonal phase, so its piezoelectric constants can be far from an undistorted one's.", "r²SCAN+rVV10": 30.3, "r²SCAN": 32.7, "PBEsol": 30.8, "LDA": 29.9, "HSE06": 30.6}], "agreement": {"all methods": {"on_each_member's_sign": {"agree": 22, "disagree": 0}, "on_each_pair's_order": {"agree": 159, "disagree": 42, "too_close_to_tell": 30}}, "PBEsol against r²SCAN+rVV10": {"on_each_member's_sign": {"agree": 22, "disagree": 0}, "on_each_pair's_order": {"agree": 203, "disagree": 7, "too_close_to_tell": 21}, "mean_difference": 1.2, "mean_absolute_difference_as_percent_of_the_mean_size": 4.4, "mean_absolute_difference_in_changes_between_members_as_percent_of_their_mean_size": 30.8}, "r²SCAN against r²SCAN+rVV10": {"on_each_member's_sign": {"agree": 21, "disagree": 0}, "on_each_pair's_order": {"agree": 179, "disagree": 11, "too_close_to_tell": 20}, "mean_difference": 0.843, "mean_absolute_difference_as_percent_of_the_mean_size": 4.2, "mean_absolute_difference_in_changes_between_members_as_percent_of_their_mean_size": 65.7}, "HSE06 against r²SCAN+rVV10": {"on_each_member's_sign": {"agree": 21, "disagree": 0}, "on_each_pair's_order": {"agree": 169, "disagree": 12, "too_close_to_tell": 29}, "mean_difference": -0.614, "mean_absolute_difference_as_percent_of_the_mean_size": 4.1, "mean_absolute_difference_in_changes_between_members_as_percent_of_their_mean_size": 52.0}, "LDA against r²SCAN+rVV10": {"on_each_member's_sign": {"agree": 18, "disagree": 0}, "on_each_pair's_order": {"agree": 117, "disagree": 23, "too_close_to_tell": 13}, "mean_difference": 2.37, "mean_absolute_difference_as_percent_of_the_mean_size": 10.6, "mean_absolute_difference_in_changes_between_members_as_percent_of_their_mean_size": 116.7}}}, {"quantity": "the polar phase's e33, in C/m²", "methods_and_checks": ["DFT, for one domain at 0 K, from structures that the learned potential PET-MAD proposed. Each functional has its own relaxations. Signs are for an axis along the polarisation, as counted from the fluorite structure. This quantity wasn't checked against measurements in HfO2 or ZrO2."], "members": [{"member": "Al", "note": "No value in r²SCAN+rVV10. It relaxed to a structure nearer to the tetragonal phase."}, {"member": "Y", "note": "Its own record lists a doubt. Of two searches for the stress-free polar phase, before any neutral vacancy was added, the less distorted cell was kept, which lay 15% of the way to another phase or variant. The other, at 28%, was 20 meV per formula unit lower in r²SCAN+rVV10.", "r²SCAN": -0.84, "PBEsol": -0.97, "LDA": -0.96, "HSE06": -0.73}, {"member": "La", "note": "In every method the polar cell lies 39 to 44% of the way from the pure phase to the tetragonal phase, so its piezoelectric constants can be far from an undistorted one's.", "LDA": -0.19, "HSE06": -0.51}, {"member": "Gd", "note": "Its own record lists a doubt. Of two searches for the stress-free polar phase, before any neutral vacancy was added, the less distorted cell was kept, which lay 16% of the way to another phase or variant. The other, at 45%, was 22 meV per formula unit lower in r²SCAN+rVV10.", "r²SCAN": -0.91, "PBEsol": -1.04, "LDA": -0.87, "HSE06": -0.8}, {"member": "Ga", "note": "In every method the polar cell lies 30 to 33% of the way from the pure phase to the tetragonal phase, so its piezoelectric constants can be far from an undistorted one's.", "r²SCAN": -1.01, "PBEsol": -1.03, "HSE06": -1.01}, {"member": "Sc", "note": "In r²SCAN+rVV10, r²SCAN, LDA and HSE06 the polar cell lies 25 to 38% of the way from the pure phase to the tetragonal phase, so its piezoelectric constants can be far from an undistorted one's.", "r²SCAN": -0.4, "PBEsol": -0.19}, {"member": "B", "note": "In every method the polar cell lies 26% of the way from the pure phase to the tetragonal phase, so its piezoelectric constants can be far from an undistorted one's.", "PBEsol": -0.76, "LDA": -0.7}, {"member": "In", "r²SCAN": -1.42, "PBEsol": -1.31, "LDA": -1.41, "HSE06": -1.34}, {"member": "Nd", "note": "In every method the polar cell lies 42% of the way from the pure phase to the tetragonal phase, so its piezoelectric constants can be far from an undistorted one's.", "r²SCAN": -0.01, "PBEsol": 0.2, "HSE06": -0.04}, {"member": "Sm", "note": "Its own record lists a doubt. Of two searches for the stress-free polar phase, before any neutral vacancy was added, the less distorted cell was kept, which lay 19% of the way to another phase or variant. The other, at 44%, was 23 meV per formula unit lower in r²SCAN+rVV10.", "r²SCAN": -0.85, "PBEsol": -0.99}, {"member": "Dy", "note": "Its own record lists a doubt. Of two searches for the stress-free polar phase, before any neutral vacancy was added, the less distorted cell was kept, which lay 15% of the way to another phase or variant. The other, at 28%, was 19 meV per formula unit lower in r²SCAN+rVV10.", "r²SCAN": -0.9, "HSE06": -0.79}, {"member": "Er", "note": "Its own record lists a doubt. Of two searches for the stress-free polar phase, before any neutral vacancy was added, the less distorted cell was kept, which lay 14% of the way to another phase or variant. The other, at 28%, was 19 meV per formula unit lower in r²SCAN+rVV10.", "r²SCAN": -0.87, "PBEsol": -1.0, "HSE06": -0.77}, {"member": "Yb", "note": "In LDA and HSE06 the polar cell lies 26 to 29% of the way from the pure phase to the tetragonal phase, so its piezoelectric constants can be far from an undistorted one's. The polar phase's ions don't respond linearly to fields of ±1 MV/cm in r²SCAN+rVV10, so its linear values may hold only for much smaller ones. The polar phase's atoms moved further after its cell was relaxed, which leaves a stress of 0.3 GPa in LDA.", "PBEsol": -0.41, "LDA": 0.61, "HSE06": -0.22}, {"member": "Lu", "note": "In LDA and HSE06 the polar cell lies 25 to 26% of the way from the pure phase to the tetragonal phase, so its piezoelectric constants can be far from an undistorted one's. The polar phase's atoms moved further after its cell was relaxed, which leaves a stress of 0.3 GPa in LDA.", "r²SCAN": -0.39, "PBEsol": -0.51, "LDA": 1.19, "HSE06": -0.24}, {"member": "Sb", "r²SCAN": -6.41, "PBEsol": -1.92, "LDA": -1.7, "HSE06": -3.79}, {"member": "Bi", "r²SCAN": -1.64, "PBEsol": -1.79, "LDA": -1.76, "HSE06": -1.54}, {"member": "Cr", "LDA": -1.21, "HSE06": -1.04}, {"member": "Fe", "note": "In r²SCAN and HSE06 the polar cell lies 25 to 26% of the way from the pure phase to the tetragonal phase, so its piezoelectric constants can be far from an undistorted one's. In LDA the polar phase's gap is under 0.6 eV, where a functional's error in the gap can weigh heavily on the responses.", "r²SCAN": -1.37, "PBEsol": -1.54, "LDA": -1.86, "HSE06": -1.33}, {"member": "Pr", "note": "In every method the polar cell lies 41 to 42% of the way from the pure phase to the tetragonal phase, so its piezoelectric constants can be far from an undistorted one's.", "PBEsol": -0.01, "HSE06": -0.21}, {"member": "Eu", "note": "Its own record lists a doubt. Of two searches for the stress-free polar phase, before any neutral vacancy was added, the less distorted cell was kept, which lay 17% of the way to another phase or variant. The other, at 44%, was 22 meV per formula unit lower in r²SCAN+rVV10.", "r²SCAN": -0.9, "PBEsol": -1.03, "HSE06": -0.8}, {"member": "Tb", "note": "Its own record lists a doubt. Of two searches for the stress-free polar phase, before any neutral vacancy was added, the less distorted cell was kept, which lay 16% of the way to another phase or variant. The other, at 28%, was 18 meV per formula unit lower in r²SCAN+rVV10.", "r²SCAN": -0.91, "PBEsol": -1.03, "HSE06": -0.8}, {"member": "Ho", "note": "Its own record lists a doubt. Of two searches for the stress-free polar phase, before any neutral vacancy was added, the less distorted cell was kept, which lay 14% of the way to another phase or variant. The other, at 28%, was 19 meV per formula unit lower in r²SCAN+rVV10.", "r²SCAN": -0.88, "PBEsol": -1.01}, {"member": "Tm", "note": "In r²SCAN, LDA and HSE06 the polar cell lies 25 to 27% of the way from the pure phase to the tetragonal phase, so its piezoelectric constants can be far from an undistorted one's.", "r²SCAN": -0.16, "PBEsol": -0.46, "LDA": -0.47}]}, {"quantity": "the polar phase's d33 with its plane clamped, in pm/V", "methods_and_checks": ["DFT, for one domain at 0 K, from structures that the learned potential PET-MAD proposed. Each functional has its own relaxations. Signs are for an axis along the polarisation, as counted from the fluorite structure. This quantity wasn't checked against measurements in HfO2 or ZrO2."], "members": [{"member": "Al", "note": "No value in r²SCAN+rVV10. It relaxed to a structure nearer to the tetragonal phase."}, {"member": "Y", "note": "Its own record lists a doubt. Of two searches for the stress-free polar phase, before any neutral vacancy was added, the less distorted cell was kept, which lay 15% of the way to another phase or variant. The other, at 28%, was 20 meV per formula unit lower in r²SCAN+rVV10.", "r²SCAN": -2.22, "PBEsol": -2.66, "LDA": -2.46, "HSE06": -1.89}, {"member": "La", "note": "In every method the polar cell lies 39 to 44% of the way from the pure phase to the tetragonal phase, so its piezoelectric constants can be far from an undistorted one's.", "r²SCAN": -1.4, "PBEsol": -0.88, "LDA": -0.46, "HSE06": -1.41}, {"member": "Gd", "note": "Its own record lists a doubt. Of two searches for the stress-free polar phase, before any neutral vacancy was added, the less distorted cell was kept, which lay 16% of the way to another phase or variant. The other, at 45%, was 22 meV per formula unit lower in r²SCAN+rVV10.", "r²SCAN": -2.45, "LDA": -2.2, "HSE06": -2.09}, {"member": "Ga", "note": "In every method the polar cell lies 30 to 33% of the way from the pure phase to the tetragonal phase, so its piezoelectric constants can be far from an undistorted one's.", "r²SCAN": -2.57, "PBEsol": -2.45, "HSE06": -2.57}, {"member": "Sc", "note": "In r²SCAN+rVV10, r²SCAN, LDA and HSE06 the polar cell lies 25 to 38% of the way from the pure phase to the tetragonal phase, so its piezoelectric constants can be far from an undistorted one's.", "r²SCAN": -0.88, "PBEsol": -0.16, "LDA": 1.36, "HSE06": -0.61}, {"member": "B", "note": "In every method the polar cell lies 26% of the way from the pure phase to the tetragonal phase, so its piezoelectric constants can be far from an undistorted one's.", "PBEsol": -2.4, "LDA": -2.09}, {"member": "In", "r²SCAN": -4.1, "PBEsol": -3.87, "LDA": -3.94, "HSE06": -3.76}, {"member": "Nd", "note": "In every method the polar cell lies 42% of the way from the pure phase to the tetragonal phase, so its piezoelectric constants can be far from an undistorted one's.", "PBEsol": 0.53, "HSE06": -0.1}, {"member": "Sm", "note": "Its own record lists a doubt. Of two searches for the stress-free polar phase, before any neutral vacancy was added, the less distorted cell was kept, which lay 19% of the way to another phase or variant. The other, at 44%, was 23 meV per formula unit lower in r²SCAN+rVV10.", "r²SCAN": -2.29, "PBEsol": -2.72, "HSE06": -2.03}, {"member": "Dy", "note": "Its own record lists a doubt. Of two searches for the stress-free polar phase, before any neutral vacancy was added, the less distorted cell was kept, which lay 15% of the way to another phase or variant. The other, at 28%, was 19 meV per formula unit lower in r²SCAN+rVV10.", "PBEsol": -2.82, "LDA": -2.8, "HSE06": -2.06}, {"member": "Er", "note": "Its own record lists a doubt. Of two searches for the stress-free polar phase, before any neutral vacancy was added, the less distorted cell was kept, which lay 14% of the way to another phase or variant. The other, at 28%, was 19 meV per formula unit lower in r²SCAN+rVV10.", "r²SCAN": -2.3, "PBEsol": -2.74, "LDA": -2.88, "HSE06": -2.0}, {"member": "Yb", "note": "In LDA and HSE06 the polar cell lies 26 to 29% of the way from the pure phase to the tetragonal phase, so its piezoelectric constants can be far from an undistorted one's. The polar phase's softest strain has a modulus of 16 GPa in r²SCAN+rVV10, 44 GPa in r²SCAN, 43 GPa in PBEsol, 41 GPa in LDA and 47 GPa in HSE06, so the constants d that involve it are uncertain. The polar phase's ions don't respond linearly to fields of ±1 MV/cm in r²SCAN+rVV10, so its linear values may hold only for much smaller ones. The polar phase's atoms moved further after its cell was relaxed, which leaves a stress of 0.3 GPa in LDA.", "r²SCAN": -0.81, "PBEsol": -1.17, "LDA": 2.62, "HSE06": -0.62}, {"member": "Lu", "note": "In LDA and HSE06 the polar cell lies 25 to 26% of the way from the pure phase to the tetragonal phase, so its piezoelectric constants can be far from an undistorted one's. The polar phase's softest strain has a modulus of 38 GPa in r²SCAN+rVV10, 49 GPa in r²SCAN, 47 GPa in PBEsol, 29 GPa in LDA and 50 GPa in HSE06, so the constants d that involve it are uncertain. The polar phase's atoms moved further after its cell was relaxed, which leaves a stress of 0.3 GPa in LDA.", "r²SCAN": -0.95, "PBEsol": -1.37, "LDA": 7.18, "HSE06": -0.56}, {"member": "Sb", "note": "Its own record lists a doubt. The polar phase's softest strain has a modulus of 46 GPa in r²SCAN+rVV10, 5 GPa in r²SCAN, 45 GPa in PBEsol, 65 GPa in LDA and 42 GPa in HSE06, so the constants d that involve it are uncertain.", "r²SCAN": -55.04, "PBEsol": -7.12, "LDA": -5.27, "HSE06": -13.26}, {"member": "Bi", "note": "Its own record lists a doubt. The polar phase's softest strain has a modulus of 43 GPa in r²SCAN+rVV10, 41 GPa in r²SCAN, 35 GPa in PBEsol, 61 GPa in LDA and 44 GPa in HSE06, so the constants d that involve it are uncertain.", "r²SCAN": -5.62, "PBEsol": -7.3, "LDA": -5.7, "HSE06": -4.91}, {"member": "Cr", "r²SCAN": -2.74, "PBEsol": -2.93, "LDA": -3.19, "HSE06": -2.82}, {"member": "Fe", "note": "In r²SCAN and HSE06 the polar cell lies 25 to 26% of the way from the pure phase to the tetragonal phase, so its piezoelectric constants can be far from an undistorted one's. In LDA the polar phase's gap is under 0.6 eV, where a functional's error in the gap can weigh heavily on the responses.", "r²SCAN": -3.88, "PBEsol": -4.6, "LDA": -5.56, "HSE06": -3.66}, {"member": "Pr", "note": "In every method the polar cell lies 41 to 42% of the way from the pure phase to the tetragonal phase, so its piezoelectric constants can be far from an undistorted one's.", "r²SCAN": -0.51, "HSE06": -0.56}, {"member": "Eu", "note": "Its own record lists a doubt. Of two searches for the stress-free polar phase, before any neutral vacancy was added, the less distorted cell was kept, which lay 17% of the way to another phase or variant. The other, at 44%, was 22 meV per formula unit lower in r²SCAN+rVV10.", "r²SCAN": -2.42, "PBEsol": -2.84, "HSE06": -2.09}, {"member": "Tb", "note": "Its own record lists a doubt. Of two searches for the stress-free polar phase, before any neutral vacancy was added, the less distorted cell was kept, which lay 16% of the way to another phase or variant. The other, at 28%, was 18 meV per formula unit lower in r²SCAN+rVV10.", "r²SCAN": -2.42, "PBEsol": -2.84, "LDA": -2.61, "HSE06": -2.08}, {"member": "Ho", "note": "Its own record lists a doubt. Of two searches for the stress-free polar phase, before any neutral vacancy was added, the less distorted cell was kept, which lay 14% of the way to another phase or variant. The other, at 28%, was 19 meV per formula unit lower in r²SCAN+rVV10.", "r²SCAN": -2.35, "PBEsol": -2.78, "LDA": -2.88, "HSE06": -2.03}, {"member": "Tm", "note": "In r²SCAN, LDA and HSE06 the polar cell lies 25 to 27% of the way from the pure phase to the tetragonal phase, so its piezoelectric constants can be far from an undistorted one's.", "r²SCAN": -0.28, "PBEsol": -1.55, "LDA": -1.23, "HSE06": 0.66}]}, {"quantity": "the tetragonal phase's mean static permittivity", "methods_and_checks": ["DFT, for one domain at 0 K, from structures that the learned potential PET-MAD proposed. Each functional has its own relaxations. Against measurements, the static permittivity of stress-free cells in r²SCAN+rVV10 had errors of −31 to +145% (8 values) in HfO2 and its alloys and −11 to +27% (6 values) in ZrO2 and its alloys."], "members": [{"member": "Al", "note": "In every method the tetragonal cell has distorted with the cell's own period, and only 38 to 43% of the Hf and Zr that could have eight bonds keep them. That can halve its permittivity.", "r²SCAN+rVV10": 26.5, "r²SCAN": 27.8, "PBEsol": 28.1, "LDA": 26.0, "HSE06": 27.2}, {"member": "Y", "r²SCAN+rVV10": 34.8, "r²SCAN": 35.4, "PBEsol": 38.8, "LDA": 32.2, "HSE06": 33.8}, {"member": "La", "note": "In r²SCAN and HSE06 the tetragonal cell has distorted with the cell's own period, and only 62 to 67% of the Hf and Zr that could have eight bonds keep them. That can halve its permittivity.", "r²SCAN+rVV10": 40.7, "r²SCAN": 43.1, "PBEsol": 42.4, "LDA": 33.6, "HSE06": 36.7}, {"member": "Gd", "note": "In r²SCAN and HSE06 the tetragonal cell has distorted with the cell's own period, and only 71% of the Hf and Zr that could have eight bonds keep them. That can halve its permittivity. The other methods are in a less distorted form. In r²SCAN+rVV10 the tetragonal cell would deform if it were wholly free, so its permittivity is only that of a held cell. The other methods weren't tested for that.", "PBEsol": 37.4, "LDA": 34.3, "HSE06": 35.1}, {"member": "Ga", "note": "In every method the tetragonal cell has distorted with the cell's own period, and only 43 to 52% of the Hf and Zr that could have eight bonds keep them. That can halve its permittivity.", "r²SCAN+rVV10": 28.6, "r²SCAN": 30.0, "PBEsol": 30.8, "LDA": 28.9, "HSE06": 29.4}, {"member": "Sc", "r²SCAN+rVV10": 38.4, "r²SCAN": 41.6, "PBEsol": 41.2, "LDA": 35.0, "HSE06": 35.3}, {"member": "B", "note": "No value in r²SCAN+rVV10. It distorted past our own limits for counting it as that phase."}, {"member": "In", "r²SCAN+rVV10": 43.9, "r²SCAN": 52.0, "PBEsol": 48.1, "LDA": 38.1, "HSE06": 51.3}, {"member": "Nd", "r²SCAN+rVV10": 34.7, "r²SCAN": 39.1, "PBEsol": 36.6, "LDA": 31.7, "HSE06": 38.7}, {"member": "Sm", "note": "In r²SCAN, PBEsol and HSE06 the tetragonal cell has distorted with the cell's own period, and only 67 to 76% of the Hf and Zr that could have eight bonds keep them. That can halve its permittivity. In r²SCAN+rVV10 the tetragonal cell would deform if it were wholly free, so its permittivity is only that of a held cell. The other methods weren't tested for that.", "PBEsol": 38.0, "LDA": 36.9, "HSE06": 51.3}, {"member": "Dy", "note": "In HSE06 the tetragonal cell has distorted with the cell's own period, and only 76% of the Hf and Zr that could have eight bonds keep them. That can halve its permittivity. The other methods are in a less distorted form.", "r²SCAN+rVV10": 35.3, "r²SCAN": 35.7, "PBEsol": 38.4, "LDA": 32.9, "HSE06": 34.1}, {"member": "Er", "r²SCAN+rVV10": 34.5, "r²SCAN": 35.6, "PBEsol": 38.3, "LDA": 32.1, "HSE06": 33.9}, {"member": "Yb", "r²SCAN+rVV10": 33.2, "r²SCAN": 35.0, "PBEsol": 35.8, "LDA": 32.6, "HSE06": 33.8}, {"member": "Lu", "r²SCAN+rVV10": 33.7, "r²SCAN": 35.7, "PBEsol": 36.4, "LDA": 32.6, "HSE06": 33.9}, {"member": "Sb", "note": "In every method the tetragonal cell has distorted with the cell's own period, and only 52 to 76% of the Hf and Zr that could have eight bonds keep them. That can halve its permittivity.", "r²SCAN+rVV10": 36.8, "r²SCAN": 37.0, "PBEsol": 39.4, "LDA": 37.8, "HSE06": 35.3}, {"member": "Bi", "note": "In every method the tetragonal cell has distorted with the cell's own period, and only 71 to 76% of the Hf and Zr that could have eight bonds keep them. That can halve its permittivity.", "r²SCAN+rVV10": 41.8, "r²SCAN": 46.9, "PBEsol": 44.6, "LDA": 37.1, "HSE06": 46.5}, {"member": "Cr", "note": "In every method the tetragonal cell has distorted with the cell's own period, and only 38 to 52% of the Hf and Zr that could have eight bonds keep them. That can halve its permittivity. In LDA the tetragonal phase's gap is under 0.6 eV, where a functional's error in the gap can weigh heavily on the responses.", "r²SCAN+rVV10": 26.6, "r²SCAN": 29.6, "PBEsol": 34.9, "LDA": 28.4, "HSE06": 25.5}, {"member": "Fe", "note": "In every method the tetragonal cell has distorted with the cell's own period, and only 38 to 48% of the Hf and Zr that could have eight bonds keep them. That can halve its permittivity. In LDA the tetragonal phase's gap is under 0.6 eV, where a functional's error in the gap can weigh heavily on the responses.", "r²SCAN+rVV10": 28.8, "r²SCAN": 29.9, "PBEsol": 31.3, "LDA": 29.5, "HSE06": 28.6}, {"member": "Pr", "r²SCAN+rVV10": 35.7, "r²SCAN": 41.2, "LDA": 32.2, "HSE06": 44.8}, {"member": "Eu", "note": "In r²SCAN, PBEsol and HSE06 the tetragonal cell has distorted with the cell's own period, and only 71 to 76% of the Hf and Zr that could have eight bonds keep them. That can halve its permittivity. In r²SCAN+rVV10 the tetragonal cell would deform if it were wholly free, so its permittivity is only that of a held cell. The other methods weren't tested for that.", "PBEsol": 37.5, "LDA": 35.6}, {"member": "Tb", "note": "In r²SCAN and HSE06 the tetragonal cell has distorted with the cell's own period, and only 71 to 76% of the Hf and Zr that could have eight bonds keep them. That can halve its permittivity.", "r²SCAN+rVV10": 35.8, "r²SCAN": 36.1, "PBEsol": 37.9, "LDA": 33.4, "HSE06": 34.5}, {"member": "Ho", "r²SCAN+rVV10": 35.0, "r²SCAN": 35.7, "PBEsol": 38.9, "LDA": 32.4, "HSE06": 33.9}, {"member": "Tm", "r²SCAN+rVV10": 33.1, "r²SCAN": 35.0, "PBEsol": 35.7, "LDA": 32.8, "HSE06": 34.1}]}, {"quantity": "the monoclinic phase's mean static permittivity", "methods_and_checks": ["DFT, for one domain at 0 K, from structures that the learned potential PET-MAD proposed. Each functional has its own relaxations. Against measurements, the static permittivity of stress-free cells in r²SCAN+rVV10 had errors of −31 to +145% (8 values) in HfO2 and its alloys and −11 to +27% (6 values) in ZrO2 and its alloys."], "members": [{"member": "Al", "r²SCAN+rVV10": 19.5, "r²SCAN": 20.5, "PBEsol": 20.1, "LDA": 18.9, "HSE06": 19.1}, {"member": "Y", "r²SCAN+rVV10": 19.3, "r²SCAN": 19.8, "PBEsol": 20.2, "LDA": 19.0, "HSE06": 19.0}, {"member": "La", "r²SCAN+rVV10": 21.0, "r²SCAN": 21.5, "PBEsol": 21.8, "LDA": 20.4, "HSE06": 20.8}, {"member": "Gd", "r²SCAN+rVV10": 19.6, "r²SCAN": 20.1, "PBEsol": 20.5, "LDA": 19.2, "HSE06": 19.4}, {"member": "Ga", "r²SCAN+rVV10": 19.7, "r²SCAN": 20.5, "PBEsol": 20.8, "LDA": 19.5, "HSE06": 19.8}, {"member": "Sc", "r²SCAN+rVV10": 18.9, "r²SCAN": 19.4, "PBEsol": 19.9, "LDA": 18.7, "HSE06": 18.7}, {"member": "B", "r²SCAN+rVV10": 17.4, "r²SCAN": 17.8, "PBEsol": 18.2, "LDA": 17.1, "HSE06": 17.3}, {"member": "In", "r²SCAN+rVV10": 18.7, "r²SCAN": 19.1, "PBEsol": 19.6, "LDA": 18.5, "HSE06": 18.6}, {"member": "Nd", "r²SCAN+rVV10": 20.2, "r²SCAN": 20.7, "PBEsol": 21.0, "LDA": 19.6, "HSE06": 20.0}, {"member": "Sm", "r²SCAN+rVV10": 19.8, "r²SCAN": 20.4, "PBEsol": 20.7, "LDA": 19.4, "HSE06": 19.6}, {"member": "Dy", "r²SCAN+rVV10": 19.4, "r²SCAN": 19.9, "PBEsol": 20.3, "LDA": 19.1, "HSE06": 19.2}, {"member": "Er", "r²SCAN+rVV10": 19.2, "r²SCAN": 19.7, "PBEsol": 20.1, "LDA": 18.9, "HSE06": 19.0}, {"member": "Yb", "r²SCAN+rVV10": 18.7, "r²SCAN": 19.2, "PBEsol": 19.6, "LDA": 18.4, "HSE06": 18.5}, {"member": "Lu", "r²SCAN+rVV10": 18.7, "r²SCAN": 19.1, "PBEsol": 19.6, "LDA": 18.4, "HSE06": 18.5}, {"member": "Sb", "r²SCAN+rVV10": 22.6, "r²SCAN": 23.4, "PBEsol": 23.4, "LDA": 21.8, "HSE06": 22.8}, {"member": "Bi", "note": "In r²SCAN+rVV10 the monoclinic cell lies 26% of the way from the pure phase to the tetragonal phase, so its permittivity can be far from an undistorted one's.", "r²SCAN+rVV10": 22.2, "r²SCAN": 22.5, "PBEsol": 22.5, "LDA": 21.5, "HSE06": 21.7}, {"member": "Cr", "r²SCAN+rVV10": 18.9, "r²SCAN": 19.3, "PBEsol": 20.1, "LDA": 19.0, "HSE06": 18.6}, {"member": "Fe", "note": "Its own record lists a doubt. In LDA the monoclinic phase's gap is under 0.6 eV, where a functional's error in the gap can weigh heavily on the responses.", "r²SCAN+rVV10": 20.9, "r²SCAN": 21.5, "PBEsol": 22.5, "LDA": 21.3, "HSE06": 20.4}, {"member": "Pr", "r²SCAN+rVV10": 20.3, "r²SCAN": 20.9, "PBEsol": 21.2, "LDA": 19.8, "HSE06": 20.1}, {"member": "Eu", "r²SCAN+rVV10": 19.7, "r²SCAN": 20.2, "PBEsol": 20.6, "LDA": 19.3, "HSE06": 19.5}, {"member": "Tb", "r²SCAN+rVV10": 19.5, "r²SCAN": 20.0, "PBEsol": 20.4, "LDA": 19.1, "HSE06": 19.3}, {"member": "Ho", "r²SCAN+rVV10": 19.3, "r²SCAN": 19.8, "PBEsol": 20.2, "LDA": 19.0, "HSE06": 19.1}, {"member": "Tm", "r²SCAN+rVV10": 18.6, "r²SCAN": 19.0, "PBEsol": 19.4, "LDA": 18.3, "HSE06": 18.4}], "agreement": {"margin": 0.2, "all methods": {"on_each_member's_sign": {"agree": 23, "disagree": 0}, "on_each_pair's_order": {"agree": 192, "disagree": 4, "too_close_to_tell": 57}}, "r²SCAN against r²SCAN+rVV10": {"on_each_member's_sign": {"agree": 23, "disagree": 0}, "on_each_pair's_order": {"agree": 209, "disagree": 0, "too_close_to_tell": 44}, "mean_difference": 0.53, "mean_absolute_difference_in_changes_between_members_as_percent_of_their_mean_size": 12.3}, "PBEsol against r²SCAN+rVV10": {"on_each_member's_sign": {"agree": 23, "disagree": 0}, "on_each_pair's_order": {"agree": 202, "disagree": 0, "too_close_to_tell": 51}, "mean_difference": 0.896, "mean_absolute_difference_as_percent_of_the_mean_size": 4.6, "mean_absolute_difference_in_changes_between_members_as_percent_of_their_mean_size": 16.6}, "LDA against r²SCAN+rVV10": {"on_each_member's_sign": {"agree": 23, "disagree": 0}, "on_each_pair's_order": {"agree": 195, "disagree": 0, "too_close_to_tell": 58}, "mean_difference": -0.343, "mean_absolute_difference_as_percent_of_the_mean_size": 2.0, "mean_absolute_difference_in_changes_between_members_as_percent_of_their_mean_size": 21.0}, "HSE06 against r²SCAN+rVV10": {"on_each_member's_sign": {"agree": 23, "disagree": 0}, "on_each_pair's_order": {"agree": 209, "disagree": 0, "too_close_to_tell": 44}, "mean_difference": -0.204, "mean_absolute_difference_as_percent_of_the_mean_size": 1.2, "mean_absolute_difference_in_changes_between_members_as_percent_of_their_mean_size": 11.8}}}]}